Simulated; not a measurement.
{"formula": "ErAsTe", "space_group": "Pnma", "property": "surface energy and band edges", "of": {"face": "(1 0 1)", "termination": "ErTe, with Te at 0.97 Å beneath it as cut"}, "method": {"name": "r²SCAN on a slab, with HSE06 for the band edges that are marked so", "program": "our DFT code", "known_error": "In our tests on ten faces, ionisation energies were on average 0.4 eV off in HSE06 and 0.8 in r²SCAN, and up to 1.1 and 1.7 too low (MgO), and seven faces' affinities 0.3 and 0.4 eV off on average, and up to 0.9 and 1.2; the surface energy is untested."}, "notes": ["The cut breaks 12.1 Er–Te (3.11 to 3.22 Å) and 4.0 Er–As (3.14 Å) bonds per nm², besides 8.0 As–Te (3.31 Å) contacts, for the two new faces together.", "The band edges leave out the 4f levels of Er, which may really lie in the gap and set the ionisation energy or the affinity.", "The slab is bare and stoichiometric. A learned potential (PET-OMat) chose its cut and starting positions, from which r²SCAN relaxed it, with its middle held. A reconstruction may have been missed.", "The values leave out spin–orbit coupling.", "The remaining notes are on the crystal's structure and ground state.", "Er is calculated as trivalent, with its 4f electrons held in the core, so their moment and levels are left out. Its PAW file is pslibrary's, regenerated with an added f projector that was set by agreement with VASP.", "The ground state's values with spin–orbit coupling are our DFT code's without it, plus the changes that VASP finds in r²SCAN, since our DFT code can't add it with our PAW files that hold 4f electrons in the core."], "caution": "The crystal's structure or ground state is in some doubt; see the notes after the results.", "values": {"surface_energy_J_per_m2": 0.67, "ionisation_energy_eV": 4.24, "electron_affinity_eV": 3.88, "ionisation_energy_hse06_eV": 4.34, "electron_affinity_hse06_eV": 3.78, "gap_at_face_eV": 0.36, "tensile_surface_stress_averaged_over_directions_N_per_m": 0.8, "outer_atoms_move_out_from_slab_middle_A": {"Er": -0.38, "Te": 0.13}}, "structure": {"cell": {"a": 7.479, "b": 4.028, "c": 9.842}, "sites": [["Er", "4c", 0.2325, 0.25, 0.1583], ["As", "4c", 0.0969, 0.25, 0.4604], ["Te", "4c", 0.0835, 0.25, 0.851]], "relaxed_in": "r²SCAN", "starting_structure": "a measured one from the Crystallography Open Database", "slab": {"atoms": 36, "thickness_A": 17.9, "surface_cell": {"a": 4.03, "b": 12.36, "gamma": 90.0}}}, "ground_state": {"method": "r²SCAN", "program": "our DFT code", "energy_above_hull_meV_per_atom": 0, "magnetic_order_without_4f_moments": "none"}, "notes_on_the_results": {"notes": ["The remaining notes are on the crystal's structure and ground state.", "Learned potentials relaxed some other structures of this formula and put them higher, and DFT didn't calculate them, so one may still be lower.", "The ground state's band edges weren't searched for again with spin–orbit coupling, so its gap with that may be too wide.", "Without spin–orbit coupling, a narrow gap in r²SCAN of a compound of Sb, Te, Hg or Tl can be too wide as well as too narrow."]}, "run_times": {"this_property": ["The learned potential PET-OMat, first guess at the structure, which DFT may not use (12 atoms): 14 s on 4 vCPUs (AMD EPYC).", "The learned potential PET-OMat, screening and relaxations of candidate slabs, 3 runs (at most 128 atoms): from 27 s (1 face) to 3.3 min (14 faces) on 16 vCPUs (AMD EPYC), summing to 5.1 min.", "Our DFT code, r²SCAN relaxation in a fixed cell, 6 runs (cell with vacuum): from 22 s (24 atoms, 18 k-points, 5 steps) to 21 min (72 atoms, 6 k-points, 24 steps) on 16 vCPUs (Intel Xeon), summing to 41 min.", "Our DFT code, r²SCAN relaxation in a fixed cell (120 atoms, 15 k-points, cell with vacuum, 8 steps): 17 min on 32 vCPUs (Intel Xeon).", "Our DFT code, r²SCAN single point, 12 runs: from 18 s (24 atoms, 72 k-points) to 28 min (120 atoms, 28 k-points, cell with vacuum) on 16 vCPUs, summing to 63 min.", "Our DFT code, r²SCAN single point, 6 runs: from 21 s (12 atoms, 126 k-points) to 77 s (24 atoms, 28 k-points, cell with vacuum) on 4 vCPUs (Intel Xeon), summing to 3.8 min.", "Our DFT code, r²SCAN single point (120 atoms, 28 k-points, cell with vacuum): 13 min on 32 vCPUs (Intel Xeon).", "Our DFT code, r²SCAN single point with band energies, 2 runs (36 atoms, cell with vacuum): 1.7 min (21 k-points, bands at 21 k-points) and 2.5 min (28 k-points, bands at 26 k-points) on 16 vCPUs (Intel Xeon).", "Our DFT code, r²SCAN single point with band energies (12 atoms, 72 k-points, bands at 1 k-point): 19 s on 4 vCPUs (Intel Xeon).", "Our DFT code, HSE06 single point with band energies (12 atoms, 72 k-points, bands at 5 k-points): 5.1 min on 16 vCPUs (Intel Xeon).", "Our DFT code, HSE06 single point, 2 runs (24 atoms, cell with vacuum): 12 min (12 k-points) and 12 min (8 k-points) on 16 vCPUs (Intel Xeon).", "Our DFT code, HSE06 single point (72 atoms, 6 k-points, cell with vacuum): 3.4 h on 32 vCPUs (Intel Xeon).", "Together these used 164 vCPU-hours.", "These runs were for 5 cuts of its faces together."]}}